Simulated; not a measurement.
{"formula": "La2InBi", "space_group": "Cmcm", "property": "relaxed structure and formation energy", "method": {"name": "r²SCAN+rVV10", "program": "dft"}, "notes": ["A learned potential took the relaxation's first steps, and DFT finished it. No distortion of lower symmetry was looked for, except any that an order of spins or orbitals brings, so the crystal may be unstable against one.", "The values with spin–orbit coupling rest on a further run, with no atom moved. All the others leave it out.", "The hull is built from a list of measured and predicted phases of these elements, in the same method. Most of those were relaxed by a learned potential and then loosely by DFT, which in a few left the potential's cell as it was.", "Without spin–orbit coupling, which lowers free atoms of Tl, Pb, Bi and Po, the cohesive energy is too high.", "The states at the Fermi level are averaged over about 0.1 eV.", "A label such as La1 counts that element's sites, in the structure's order.", "The formation energy is relative to double hcp La, fcc In and rhombohedral Bi.", "Our list of phases has no other structure of this formula, so none was compared."], "values": {"formation_energy_eV_per_atom": -0.942, "energy_above_hull_meV_per_atom": 43, "cohesive_energy_eV_per_atom": 4.35, "band_gap_eV": 0.0, "states_at_fermi_level_per_eV_per_atom": 0.42, "unenhanced_sommerfeld_coefficient_mJ_per_K2_per_mol_of_atoms": 0.98, "density_g_per_cm3": 7.14, "volume_Å3_per_atom": 35.0, "magnetic_order": "none", "formation_energy_with_spin_orbit_eV_per_atom": -0.94, "band_gap_with_spin_orbit_eV": 0.0, "states_at_fermi_level_with_spin_orbit_per_eV_per_atom": 0.43, "dimensions_of_bonding": 3, "is_polar": false, "nearest_neighbours_Å": {"In–In": 3.01, "La–Bi": 3.23}, "neighbours": {"La1": "1 Bi at 3.23 Å, 6 In (4 at 3.37 and 2 at 3.48 Å) and 2 La at 3.88 Å", "La2": "5 Bi (1 at 3.28 and 4 at 3.32 Å) and 1 In at 3.68 Å", "In": "2 In at 3.01 Å (100° apart) and 7 La (4 at 3.37, 2 at 3.48 and 1 at 3.68 Å)", "Bi": "6 La (1 at 3.23, 1 at 3.28 and 4 at 3.32 Å) [octahedron]"}, "lowest_mixture_of_other_formulas": [{"formula": "LaBi", "space_group": "Fm-3m", "share_of_atoms": 0.5, "formation_energy_eV_per_atom": -1.305, "structure_is_from": "the Materials Project"}, {"formula": "LaIn", "space_group": "I4/mmm", "share_of_atoms": 0.5, "formation_energy_eV_per_atom": -0.664, "structure_is_from": "our own calculations"}], "energy_above_that_mixture_meV_per_atom": 43}, "structure": {"cell": {"a": 4.777, "b": 25.448, "c": 4.606}, "sites": [["La", "4c", 0, 0.0615, 0.25], ["La", "4c", 0, 0.3173, 0.25], ["In", "4c", 0, 0.462, 0.25], ["Bi", "4c", 0, 0.1884, 0.25]], "relaxed_in": "r²SCAN+rVV10", "before_relaxation": {"source": "a calculated one from the Alexandria database", "space_group": "Cmcm", "cell": {"a": 4.783, "b": 25.605, "c": 4.635}, "sites": [["La", "4c", 0, 0.0621, 0.25], ["La", "4c", 0, 0.3172, 0.25], ["In", "4c", 0, 0.4613, 0.25], ["Bi", "4c", 0, 0.1887, 0.25]]}}, "notes_on_the_results": {"notes": ["No lower state came from starting with parallel or opposed spins."], "on_the_method": {"known_error": "On compounds with a large volume per atom in our tests, it missed measured formation enthalpies by 0.06 eV per atom and volumes by 1.7% on average. Its competing phases and elements may have used any of our builds. Put on one zero, their energies agreed within 0.13 meV per atom in nine of ten, but about one magnetic run in fifty ended in another state."}}, "run_times": {"relaxation_and_ground_state": ["The learned potential PET-MAD, first guess at the structure, which DFT may not use (8 atoms): 12 s on 4 vCPUs (AMD EPYC).", "r²SCAN+rVV10 single point, 8 runs (8 atoms): from 13 s (120 k-points, light settings) to 30 s (120 k-points, spin-polarised, light settings) on 4 vCPUs (AMD EPYC), summing to 2.6 min.", "r²SCAN+rVV10 single point, 4 runs (16 atoms, spin-polarised, light settings): from 14 s (60 k-points) to 18 s (80 k-points) on 16 vCPUs (AMD EPYC), summing to 63 s.", "r²SCAN+rVV10 relaxation, 3 runs (8 atoms): from 12 s (128 k-points, 4 steps) to 24 s (324 k-points, 5 steps) on 16 vCPUs (AMD EPYC), summing to 49 s.", "r²SCAN+rVV10 single point with band energies (8 atoms, 168 k-points, bands at 166 k-points): 16 s on 16 vCPUs (AMD EPYC).", "r²SCAN+rVV10 single point with density of states (8 atoms, 72 k-points, 576-point k-mesh for the density of states): 11 s on 16 vCPUs (AMD EPYC).", "r²SCAN+rVV10+SOC single point with density of states (8 atoms, 72 k-points, 576-point k-mesh for the density of states): 25 s on 16 vCPUs (AMD EPYC).", "Together these used 55 vCPU-minutes."]}}